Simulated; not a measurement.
{"formula": "Ti6Sb2S", "space_group": "P-62m", "property": "Bader charges", "method": {"name": "r²SCAN, with Bader's analysis of the density", "program": "our DFT code", "known_error": "In our tests on over 100 crystals, our DFT code's and VASP's mean charges of an element differed by 0.01 e in the median, and by about 0.3 e at most, in perchlorates, where our DFT code's match a calculation with all the electrons."}, "notes": ["Sites are numbered by element in the order of the structure's list, and are given only where an element's atoms differ by 0.05 e or more.", "A Bader charge is not an oxidation state: in a salt it's usually smaller, and in an alloy it also counts how the atoms share the space.", "Our own script averages the atoms' charges, and gives any maximum of the density on a bond between two like atoms of a non-metal or metalloid to those atoms.", "Electrons between the atoms, as in an electride, count as an atom's unless the density has a maximum there.", "The values leave out spin–orbit coupling."], "caution": "The crystal's structure or ground state is in some doubt; see the notes after the results.", "structure": {"cell": {"a": 7.116, "c": 3.511}, "sites": [["Ti", "3f", 0.2383, 0, 0], ["Ti", "3g", 0.6322, 0, 0.5], ["Sb", "2c", "1/3", "2/3", 0], ["S", "1b", 0, 0, 0.5]], "relaxed_in": "r²SCAN", "starting_structure": "a calculated one from the Alexandria database"}, "values": {"mean_charges_e": {"Ti": 0.91, "Sb": -1.71, "S": -2.06}, "charges_of_unlike_sites_e": {"Ti1": 0.87, "Ti2": 0.96}, "mean_basin_volumes_Å3": {"Ti": 12.7, "Sb": 29.1, "S": 19.3}}, "ground_state": {"method": "r²SCAN", "program": "our DFT code", "energy_above_hull_meV_per_atom": 27, "magnetic_order": "ferromagnetic", "kind_of_order_is_decided_in_this_method": false}, "notes_on_the_results": {"notes": ["The remaining notes are on the crystal's structure and ground state.", "The magnetic order is undecided, since the lowest states are too close to rank with confidence. DFT often gives a metal weak moments that the real one lacks, so this one's may not be real."]}, "run_times": {"this_property": ["Our DFT code, r²SCAN single point with Bader charges (9 atoms, 686 k-points, spin-polarised): 2.0 min on 4 vCPUs (AMD EPYC)."]}}